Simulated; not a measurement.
{"formula": "InGa2MoO6", "space_group": "C2/c", "property": "lattice thermal conductivity", "of": {"temperature_K": 300}, "method": {"name": "the phonons' Boltzmann equation with three-phonon, four-phonon and isotope scattering but none by spins, and wave-like tunnelling between branches, on forces from r²SCAN+U", "program": "The DFT code, phono3py 4.13 and FourPhonon 1.3, with our own scripts for the force constants", "known_error": "In our test of r²SCAN near 300 K on 44 crystals that are bonded in three dimensions, it lay typically 13% above single crystals' measured values and 50% above polycrystals', and one in ten was off by a factor of 2. None of those was a metal or a magnet, or held hydrogen."}, "notes": ["The conductivity is a mean over directions, for the perfect lattice as it is at 0 K, whether or not that survives to this temperature.", "The force constants were fitted to the forces in 70 randomly displaced supercells, with Born charges found by perturbation theory with PBEsol+U, on the crystal as relaxed in that, with a U of 4.38 eV on Mo.", "The forces are those of the antiferromagnetic state that was calculated, at 0 K. Heat that the spins carry is left out, and so is their scattering of phonons. That scattering would lower the lattice's part, above all where the spins are disordered. In our test at 300 K, MnF₂, MnO and MnTe, and NiO and Fe₂O₃ with a U, came out at 0.7 to 1.4 times their measured conductivities, but Cr₂O₃ at 3.4 times.", "The strongest bonds set the cubic forces' share, which says little of a loosely held atom.", "The carriers' medians are weighted by the heat that each mode carries, and that of the free path needn't be the product of the other two. These medians follow whichever modes still carry the heat, so more scattering can raise them.", "Branches are counted from the lowest at each wavevector.", "The phonons' mesh has 350 wavevectors, and a listed mode's share of the heat is that of all its equivalent wavevectors together. The modes nearest Γ also stand for the longer waves that the mesh misses, so their shares, and those of the lowest frequencies, depend on the mesh.", "Tunnelling between branches is in the conductivity, and is left out of the shares of the heat and of the medians.", "The crystal is taken as perfectly ordered, and any mixing of its elements on one kind of site, as in a solid solution, would usually lower the conductivity, and greatly if their masses differ widely.", "The heat capacity and the diffusivity too are the vibrations' alone.", "Wavevectors q are in the reciprocal axes of the conventional cell.", "The remaining notes are on the crystal's structure and ground state.", "The gap in r²SCAN+U may be too narrow, but a U on Mo or W can also open a gap in a crystal that is really a metal.", "r²SCAN+U can choose the wrong magnetic order, or give one to a crystal that really has none."], "values": {"conductivity_W_per_m_K": 21, "conductivity_by_axis_W_per_m_K": {"a": 17, "b": 20, "c": 25}, "isotopically_pure_conductivity_W_per_m_K": 21, "conductivity_in_100_nm_grains_W_per_m_K": 8.7, "conductivity_by_axis_within_one_100_nm_grain_W_per_m_K": {"a": 6.9, "b": 8.6, "c": 11}, "frequency_below_which_heat_is_carried_in_100_nm_grains_cm-1": {"50%": 90, "90%": 214}, "percent_of_heat_by_the_lowest_three_branches_in_100_nm_grains": 54, "lattice_thermal_diffusivity_mm2_per_s": 8.1, "isochoric_heat_capacity_MJ_per_m3_K": 2.57, "heat_carriers": {"median_free_path_nm": 170, "median_speed_km_per_s": 3.1, "median_lifetime_ps": 43, "percent_of_heat_capacity_that_carries_half_the_heat": 0.63}, "frequency_below_which_heat_is_carried_cm-1": {"50%": 61, "90%": 151}, "percent_of_heat_by_frequency_cm-1": {"0 to 25": 6, "25 to 50": 33, "50 to 75": 23, "75 to 100": 17, "100 to 125": 7, "125 to 150": 4, "150 to 175": 3, "175 to 200": 2, "200 to 225": 2, "over 225": 4}, "percent_of_heat_by_branch": {"1": 25, "2": 32, "3": 19, "4": 5, "5": 2, "6": 2, "7 to 60": 14}, "modes_that_carry_the_most_heat": [{"branch": 2, "at": "q = (0, 1/5, 0)", "equivalent_wavevectors": 2, "frequency_cm-1": 26, "speed_km_per_s": 3.6, "lifetime_ps": 300, "percent_of_heat": 3.1}, {"branch": 3, "at": "q = (0, 0, 1/7)", "equivalent_wavevectors": 2, "frequency_cm-1": 61, "speed_km_per_s": 6.8, "lifetime_ps": 62, "percent_of_heat": 2.9}, {"branch": 2, "at": "q = (0, 0, 1/7)", "equivalent_wavevectors": 2, "frequency_cm-1": 30, "speed_km_per_s": 3.5, "lifetime_ps": 240, "percent_of_heat": 2.9}, {"branch": 3, "at": "q = (1/5, 0, 0)", "equivalent_wavevectors": 2, "frequency_cm-1": 41, "speed_km_per_s": 5.8, "lifetime_ps": 99, "percent_of_heat": 2.5}, {"branch": 3, "at": "q = (0, 1/5, 1/7)", "equivalent_wavevectors": 4, "frequency_cm-1": 76, "speed_km_per_s": 6.3, "lifetime_ps": 38, "percent_of_heat": 2.3}, {"branch": 2, "at": "q = (1/5, 0, 0)", "equivalent_wavevectors": 2, "frequency_cm-1": 22, "speed_km_per_s": 3.1, "lifetime_ps": 310, "percent_of_heat": 2.3}, {"branch": 2, "at": "q = (1/5, 1/5, 0)", "equivalent_wavevectors": 4, "frequency_cm-1": 33, "speed_km_per_s": 3.3, "lifetime_ps": 150, "percent_of_heat": 2.3}, {"branch": 3, "at": "q = (0, 1/5, 0)", "equivalent_wavevectors": 2, "frequency_cm-1": 45, "speed_km_per_s": 6.2, "lifetime_ps": 72, "percent_of_heat": 2.2}], "heat_capacity_weighted_anharmonic_linewidth_percent_of_frequency": 0.8, "cubic_forces_at_classical_thermal_displacements_percent_of_harmonic": 16, "four_phonon_percent_of_heat_carrying_phonons_scattering": 4, "tunnelling_percent_of_conductivity": 1}, "structure": {"cell": {"a": 9.703, "b": 9.253, "c": 5.492, "beta": 99.87}, "sites": [["In", "4e", 0, 0.0945, 0.25], ["Ga", "8f", 0.1888, 0.4103, 0.3001], ["Mo", "4e", 0, 0.7248, 0.25], ["O", "8f", 0.1147, 0.093, 0.6302], ["O", "8f", 0.1163, 0.258, 0.1121], ["O", "8f", 0.1373, 0.4258, 0.6109]], "relaxed_in": "r²SCAN+U (U = 2.7 eV on Mo)", "starting_structure": "a calculated one from the Alexandria database"}, "ground_state": {"method": "r²SCAN+U", "program": "dft", "energy_above_hull_meV_per_atom": 17, "magnetic_order": "antiferromagnetic"}, "notes_on_the_results": {"notes": ["The conductivity would be 4% higher without four-phonon scattering, and unchanged in the relaxation-time approximation.", "Our own correction for the longest sound waves, which phono3py's mesh samples poorly, gives 17% of the conductivity.", "The grains' walls are taken to scatter every phonon. The conductivity in grains includes 0.29 W/(m K) of tunnelling, which was calculated again with the walls' scattering added to the modes' widths. The values by axis within one grain include tunnelling.", "By the fitted force constants, the lowest optical mode at Γ is 78 cm⁻¹, with 50% of its kinetic energy on In, 30% on Ga and 10% on O; and the lowest mode of the waves that double the cell, at q = (1/2, 1/2, 0), is 56 cm⁻¹, with 39% of its kinetic energy on In, 31% on Ga, 16% on O and 14% on Mo. A mode can be low because its atoms are heavy, so these shares needn't show which atom is held most loosely.", "A separate calculation of its harmonic spectrum, by frozen waves, found no imaginary mode at its own wavevectors."]}, "run_times": {"this_property": ["Drawing of randomly displaced supercells: 2 s on 4 vCPUs (AMD EPYC).", "r²SCAN+U single point, 74 runs (spin-polarised): from 20 s (60 atoms, 2×2×2 k-mesh) to 71 s (100 atoms, 12 k-points) on 16 vCPUs, summing to 51 min.", "PBEsol+U single point (20 atoms, 40 k-points, spin-polarised): 29 s on 4 vCPUs (AMD EPYC).", "PBEsol+U single point (20 atoms, 180 k-points, spin-polarised): 29 s on 16 vCPUs (AMD EPYC).", "PBEsol+U relaxation (20 atoms, 40 k-points, spin-polarised, 5 steps): 14 s on 16 vCPUs (AMD EPYC).", "PBEsol+U single point with band energies, 2 runs (20 atoms, 180 k-points, spin-polarised): 24 s (bands at 10 k-points) and 32 s (bands at 84 k-points) on 16 vCPUs (AMD EPYC).", "PBEsol+U DFPT permittivity and Born charges with their ground state (20 atoms, 64 k-points, further k-points of its own for the field's response, spin-polarised): 85 s on 16 vCPUs (AMD EPYC).", "phono3py and FourPhonon, phonon Boltzmann transport with three-phonon scattering and randomly sampled four-phonon processes, after a fit of force constants to given forces (20 atoms, 350 three-phonon q-points): 6.0 min on 16 vCPUs (AMD EPYC).", "Together these used 16 vCPU-hours."]}}